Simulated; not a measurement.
{"formula": "SbO2F", "space_group": "Cc", "property": "point defect", "of": {"defect": "F vacancy"}, "method": {"name": "HSE06 supercell at one k-point, with the atoms held where r²SCAN left them after a search in PBEsol, and corrected for its size", "program": "VASP 6.6.1, with our DFT code for the band gap and the permittivities, and pydefect 0.10.1 for the correction", "known_error": "Seven anion vacancies' levels were 0.5 eV from measured ones on average."}, "notes": ["Charges from +1 to −1 were calculated, in a supercell of 64 atoms whose images lie 10.1 Å apart. There, at one mean-value k-point, away from Γ, VASP relaxed seven defect structures with PBEsol, and then, with r²SCAN, the best at each charge that the defect held. A relaxation stops, often at its first step in the second functional, once it is predicted to gain under 4 meV more in the first or 8 meV in the second, and that gain is counted. One that runs out of steps may have up to 50 meV left. The size correction (after Kumagai and Oba) uses a static permittivity of 8.8 to 14.1 by axis.", "VASP then ran HSE06 on four of the defect's structures and on the perfect cell, with the atoms held. Those are the states that were stable in r²SCAN or might become so, and the hybrid hasn't tested any other charge. The valence-band top is the perfect cell's highest level, moved by r²SCAN's step from its k-point to the true top, and the gap of 3.2 eV is HSE06's by our DFT code. These values leave out spin–orbit coupling, which hardly changes the ground state's gap.", "The remaining notes are on the crystal's structure and ground state.", "The gap in r²SCAN is typically 20 to 30% too narrow, by our tests."], "caution": "Some of these results are doubtful; see the notes after them.", "values": {"host_band_gap_eV": 3.23, "stable_charges": [1, 0], "further_charges_may_be_stable": true, "transition_levels": [{"charges": "+1/0", "above_valence_band_eV": null, "below_conduction_band_eV": null}]}, "structure": {"cell": {"a": 8.618, "b": 5.17, "c": 5.468, "beta": 124.58}, "sites": [["Sb", "4a", 0, 0.2185, 0], ["O", "4a", 0.0665, 0.0781, 0.7489], ["O", "4a", 0.2403, 0.3804, 0.2622], ["F", "4a", 0.4315, 0.0559, 0.7495]], "relaxed_in": "r²SCAN", "starting_structure": "a calculated one from the Materials Project"}, "ground_state": {"method": "r²SCAN", "program": "our DFT code", "energy_above_hull_meV_per_atom": 24, "magnetic_order": "none"}, "notes_on_the_results": {"notes": ["As the Fermi level rises through the gap, the defect's charge goes from +1 to 0. (+1/0) isn't settled: at a charge of 0, the study in r²SCAN, with self-interaction taken out, traps its electron, and the hybrid binds it less than that study does, and by under 0.6 eV if at all, on a structure from that study. Whatever that state's energy, the charges +1 and −1 cross 3.13 eV above the valence-band top and 0.10 eV below the conduction-band bottom, so the donor level is at least that deep. It isn't known whether the defect can turn negative.", "Counting from the valence-band top, the study from r²SCAN's energies, in the same gap, has (+1/0) at 2.53 eV. That study's energy at a charge of 0 isn't plain r²SCAN's, whose self-interaction tends to spread a carrier. The trapped electron's energy is taken from its orbital, as calculated in the same structure without that carrier. Not all of that study's levels are settled.", "At a charge of +1, its 2 nearest Sb (at first 2.09 to 2.12 Å away) move about 0.25 Å outwards.", "With self-interaction taken out, the study in r²SCAN traps an electron 0.70 eV from the conduction-band bottom, at a charge of 0. Methods can differ by half an eV or more on such a carrier, even on one structure.", "These further numbers aren't settled. A state at a charge of 0 isn't counted, since a carrier is bound less than in r²SCAN with its self-interaction taken out. If it is counted, then by HSE06's own states, at +1, 0 and −1, (+1/0) lies 0.23 eV below the conduction-band bottom.", "No starting structure put a second electron into the first one's distortion, so a state with two may lie lower than any here, which would deepen its level or add one.", "HSE06 often makes so wide a gap too narrow, by a few tenths of an eV or, in the widest, by over 2 eV, so levels may lie further from one edge or both than is given, and one just inside the true gap may be missed.", "The remaining notes are on the crystal's structure and ground state.", "The crystal lies 24 meV per atom above another structure of this formula, one from our own calculations in space group P2_1/c, whose strongest bonds, judged by their lengths, form layers."]}, "run_times": {"this_property": ["Our DFT code, r²SCAN single point (8 atoms, 100 k-points): 8 s on 4 vCPUs (Intel Xeon 6975P-C).", "Our DFT code, HSE06 single point with band energies (8 atoms, 100 k-points, bands at 2 k-points): 24 s on 16 vCPUs (Intel Xeon).", "Our DFT code, r²SCAN single point with band energies (8 atoms, 196 k-points, bands at 4 k-points): 11 s on 4 vCPUs (Intel Xeon).", "Our DFT code, r²SCAN DFPT Γ-point phonons, permittivity and Born charges with their ground state (8 atoms, 144 k-points, further k-points of its own for the field's response): 36 s on 16 vCPUs (Intel Xeon).", "pydefect, finite-size charge corrections, 14 runs: 2 to 3 s each on 4 vCPUs (AMD EPYC), summing to 32 s.", "Its runs, timed or not, include those on the perfect crystal, and the semilocal search for the defect's structures."]}}